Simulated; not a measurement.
{"formula": "Rb2CrBr4Cl2", "space_group": "Cmme", "property": "band gap", "method": {"name": "HSE06, without phonons or spin–orbit coupling", "program": "dft", "known_error": "In our tests on 44 magnetic insulators of 3d metals, HSE06 missed the measured gap, mostly an edge of absorption, by 0.7 eV on average, and was usually too wide."}, "notes": ["Whether the gap is direct is judged in the zone of the magnetic cell, which is twice as large as the crystal's primitive cell and folds its bands.", "HSE06 can hold up moments and open a false gap in a compound that is really a metal, as many with one d electron or a mixed valence are.", "The remaining notes are on the crystal's structure and ground state.", "r²SCAN+U+rVV10 can choose the wrong magnetic order, or give one to a crystal that really has none."], "caution": "The crystal's structure or ground state is in some doubt; see the notes after the results.", "values": {"band_gap_eV": 0.29, "gap_type": "indirect, but nearly direct", "least_direct_gap_eV": 0.31, "sizes_of_the_largest_moments_within_atomic_spheres_μB": {"Cr": 2.78, "Br": 0.24}}, "structure": {"cell": {"a": 9.763, "b": 10.902, "c": 9.697}, "sites": [["Rb", "4a", 0.25, 0, 0], ["Rb", "4b", 0.25, 0, 0.5], ["Cr", "4g", 0, 0.25, 0.2359], ["Br", "4g", 0, 0.25, 0.4956], ["Br", "4g", 0, 0.25, 0.9813], ["Br", "8n", 0.2458, 0.25, 0.7503], ["Cl", "8m", 0, 0.0341, 0.2399]], "relaxed_in": "r²SCAN+U+rVV10 (U = 1 eV on Cr)", "starting_structure": "a calculated one from the Alexandria database"}, "ground_state": {"method": "r²SCAN+U+rVV10", "program": "dft", "energy_above_hull_meV_per_atom": 66, "band_gap_eV": 0.06, "magnetic_order": "antiferromagnetic"}, "notes_on_the_results": {"notes": ["The remaining notes are on the crystal's structure and ground state.", "The crystal's relaxation began in space group I4/mmm with 9 atoms in the primitive cell, and didn't keep that symmetry.", "The pattern of the opposed spins is in doubt, since the order that was lowest in rougher runs seems to lack a change of structure by which the ground state gained.", "Against the structure on which the magnetic orders were first compared, the lowest one's relaxation shifts atoms by up to 0.14 Å."]}, "run_times": {"this_property": ["HSE06 single point with band energies, 7 runs (36 atoms, 9 k-points, spin-polarised): from 1.9 min (bands at 9 k-points) to 3.9 min (bands at 15 k-points) on 32 vCPUs (Intel Xeon), summing to 22 min.", "PBEsol+U single point, 6 runs (36 atoms, 4 k-points, spin-polarised): 27 to 31 s each on 4 vCPUs (Intel Xeon), summing to 2.8 min.", "PBEsol+U search for the lowest filling of the orbitals (36 atoms, 4 k-points, spin-polarised, light settings): 41 s on 4 vCPUs (Intel Xeon).", "Together these used 12 vCPU-hours."]}}